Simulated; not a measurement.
{"formula": "GaSb", "space_group": "P6_3mc", "property": "Mössbauer parameters", "of": {"nucleus": "121Sb"}, "method": {"name": "r²SCAN+rVV10", "program": "dft", "known_error": "In our tests its isomer shifts missed 16 measured ones by 0.5 mm/s on average, and its quadrupole couplings missed 83 measured ones of various elements, three of them Sb's, by 10% in the median."}, "notes": ["The parameters are for atoms at rest. Velocities are for the γ ray of 37.13 keV. The coupling is eQVzz, for the ground level's tabulated quadrupole moment Q of −543 mb (Stone, IAEA, INDC(NDS)-0833, 2021).", "The isomer shift is against InSb, from the density at the nucleus by a straight line that is fitted to the measured shifts of 16 sites. In our tests that line put InSb itself at +0.47 mm/s, and not at zero. How well it ranks similar crystals hasn't been tested.", "Spin–orbit coupling is left out, which can move the gradients at and beside Sb. In our tests it moved some heavy elements' by next to nothing, and Bi's in Bi₂Se₃ by over half.", "The remaining notes are on the crystal's structure and ground state.", "The ground state's two gaps alone don't show whether spin–orbit coupling has inverted the bands.", "With spin–orbit coupling a gap in r²SCAN+rVV10 is usually too narrow, unless the bands are inverted, so it needn't be nearer the real one than the gap without."], "caution": "The crystal's structure or ground state is in some doubt; see the notes after the results.", "structure": {"cell": {"a": 4.301, "c": 7.094}, "sites": [["Ga", "2b", "1/3", "2/3", 0], ["Sb", "2b", "1/3", "2/3", 0.3737]], "relaxed_in": "r²SCAN+rVV10", "starting_structure": "a calculated one from the Materials Project"}, "values": {"sites": {"Sb": {"isomer_shift_mm_per_s": 0.82, "quadrupole_coupling_mm_per_s": -0.73, "Vzz_1e21_V_per_m2": 1.68, "asymmetry": 0, "Vzz_axis": "along c (towards a neighbouring Ga)"}}}, "ground_state": {"method": "r²SCAN+rVV10", "program": "dft", "energy_above_hull_meV_per_atom": 12, "magnetic_order": "none"}, "notes_on_the_results": {"notes": ["By Löwdin's projections, Sb's valence shell holds 1.41 s and 3.36 p electrons, of which the p orbital along the axis of Vzz holds 1.11 electrons, and the two across it 1.12 each on average. These counts move charge from anions to cations, so they compare only between sites with like neighbours, and to about 0.03 electron. In our tests an imbalance of under 0.2 electron followed the gradient poorly. In a few test crystals an s electron was worth about −19 mm/s of shift, and a p electron +1.", "The remaining notes are on the crystal's structure and ground state.", "The crystal lies 12 meV per atom above another structure of this formula, one from the Materials Project in space group F-43m.", "In r²SCAN+rVV10, a gap as narrow as this crystal's is often half the real one, or less."]}, "run_times": {"this_property": ["r²SCAN+rVV10 single point with electric field gradients (4 atoms, 486 k-points): 14 s on 4 vCPUs (Intel Xeon).", "r²SCAN+rVV10 single point (4 atoms, 486 k-points): 9 s on 4 vCPUs (AMD EPYC).", "Together these used 92 vCPU-seconds."]}}